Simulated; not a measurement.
{"formula": "LaZrPd4Al2", "space_group": "P-6m2", "property": "plasma frequency and Fermi velocity", "method": {"name": "r²SCAN", "program": "The DFT code and BoltzTraP2 26.3.1", "known_error": "In our tests on 28 metals, its plasma frequencies missed the measured ones by 13% in the median and were mostly too high, most of all in the magnets Fe and FeSn, at 1.7 and 2.6 times the measured."}, "notes": ["BoltzTraP2 interpolated the bands from 288 irreducible k-points. The sums over the Fermi surface are at 300 K, without spin–orbit coupling. The plasma frequency is Drude's, unscreened. All electrons are taken to have one mean free path λ, which isn't calculated. Correlations that make electrons heavier are left out."], "values": {"plasma_frequency_eV": 4.07, "rms_fermi_velocity_1e5_m_per_s": 4.08, "resistivity_times_mean_free_path_1e-16_ohm_m2": 13.7, "lowest_plasma_frequency_eV": 2.44, "highest_plasma_frequency_eV": 4.68, "resistivity_times_mean_free_path_along_best_axis_1e-16_ohm_m2": 10.7, "resistivity_times_mean_free_path_along_worst_axis_1e-16_ohm_m2": 31.3}, "structure": {"cell": {"a": 4.361, "c": 9.151}, "sites": [["La", "1a", 0, 0, 0], ["Zr", "1d", "1/3", "2/3", 0.5], ["Pd", "2g", 0, 0, 0.3453], ["Pd", "2h", "1/3", "2/3", 0.1939], ["Al", "2i", "2/3", "1/3", 0.28]], "relaxed_in": "r²SCAN", "starting_structure": "a calculated one from the Open Quantum Materials Database"}, "ground_state": {"method": "r²SCAN", "program": "dft", "energy_above_hull_meV_per_atom": 28, "magnetic_order": "none"}, "notes_on_the_results": {"notes": ["The plasma frequency is 4.68 eV in the ab plane and 2.44 along c, with a root mean square of 4.07. On their own k-mesh, these sums have 0.72 states per eV and atom at the Fermi level.", "The resistivity times λ is 10.7 × 10⁻¹⁶ Ω m² in the ab plane and 31.3 along c, with a harmonic mean of 13.7."]}, "run_times": {"this_property": ["r²SCAN single point with band energies, 2 runs (8 atoms, 405 k-points): 18 s (bands at 48 k-points) and 25 s (bands at 108 k-points) on 4 vCPUs (AMD EPYC).", "r²SCAN single point with band energies, 3 runs (8 atoms, 405 k-points): from 10 s (bands at 288 k-points) to 20 s (bands at 320 k-points) on 16 vCPUs (AMD EPYC), summing to 49 s.", "BoltzTraP2, band interpolation and Boltzmann transport, 3 runs (8 atoms, 5 bands): from 4 s (48 irreducible k-points) to 6 s (288 irreducible k-points) on 4 vCPUs (AMD EPYC), summing to 15 s.", "Together these used 17 vCPU-minutes."]}}